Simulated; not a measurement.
{"formula": "Rb6HgO2", "space_group": "P-31m", "property": "relaxed structure and formation energy", "method": {"name": "r²SCAN+rVV10", "program": "dft"}, "notes": ["A learned potential took the relaxation's first steps, and DFT finished it. No distortion of lower symmetry was looked for, except any that an order of spins or orbitals brings, so the crystal may be unstable against one.", "The hull is built from a list of measured and predicted phases of these elements, in the same method. Most of those were relaxed by a learned potential and then loosely by DFT, which in a few left the potential's cell as it was.", "The states at the Fermi level are averaged over about 0.1 eV.", "The formation energy is relative to bcc Rb, solid Hg and O₂ molecules.", "Our list of phases has no other structure of this formula, so none was compared."], "values": {"formation_energy_eV_per_atom": -0.748, "energy_above_hull_meV_per_atom": 54, "cohesive_energy_eV_per_atom": 2.02, "band_gap_eV": 0.0, "states_at_fermi_level_per_eV_per_atom": 0.43, "unenhanced_sommerfeld_coefficient_mJ_per_K2_per_mol_of_atoms": 1.01, "density_g_per_cm3": 3.37, "volume_Å3_per_atom": 40.85, "magnetic_order": "none", "formation_energy_with_spin_orbit_eV_per_atom": -0.757, "band_gap_with_spin_orbit_eV": 0.0, "states_at_fermi_level_with_spin_orbit_per_eV_per_atom": null, "dimensions_of_bonding": 3, "is_polar": false, "nearest_neighbours_Å": {"Rb–O": 2.73, "Rb–Hg": 3.77}, "neighbours": {"Rb": "2 O at 2.73 Å (101° apart), 1 Rb at 3.47 Å and 1 Hg at 3.77 Å", "Hg": "6 Rb at 3.77 Å [octahedron, angles 83 to 97°]", "O": "6 Rb at 2.73 Å [ORb₆ octahedron, angles 79 to 103°]"}, "lowest_mixture_of_other_formulas": [{"formula": "Rb2O", "space_group": "Fm-3m", "share_of_atoms": 0.533, "formation_energy_eV_per_atom": -1.123, "structure_is_from": "the Materials Project"}, {"formula": "Rb9O2", "space_group": "P2_1/m", "share_of_atoms": 0.244, "formation_energy_eV_per_atom": -0.624, "structure_is_from": "the Materials Project"}, {"formula": "RbHg", "space_group": "P-1", "share_of_atoms": 0.222, "formation_energy_eV_per_atom": -0.228, "structure_is_by_analogy": true}], "energy_above_that_mixture_meV_per_atom": 54}, "structure": {"cell": {"a": 7.301, "c": 7.963}, "sites": [["Rb", "6k", 0.397, 0, 0.3033], ["Hg", "1a", 0, 0, 0], ["O", "2d", "1/3", "2/3", 0.5]], "relaxed_in": "r²SCAN+rVV10", "before_relaxation": {"source": "a calculated one from the Alexandria database", "space_group": "P-31m", "cell": {"a": 7.525, "c": 8.189}, "sites": [["Rb", "6k", 0.3952, 0, 0.3078], ["Hg", "1a", 0, 0, 0], ["O", "2d", "1/3", "2/3", 0.5]]}}, "notes_on_the_results": {"notes": ["The values with spin–orbit coupling rest on a further run, with no atom moved. All the others leave it out. The states vary steeply with energy near the Fermi level, so their average can be far from the density at that level itself.", "The relaxed crystal is itself among the listed phases, one from Alexandria.", "No moments survive from a start with parallel spins. The first, coarse run had moments, which died in the relaxation."], "on_the_method": {"known_error": "On compounds with a large volume per atom in our tests, it missed measured formation enthalpies by 0.06 eV per atom and volumes by 1.7% on average. Its competing phases and elements may have used any of our builds. Put on one zero, their energies agreed within 0.13 meV per atom in nine of ten, but about one magnetic run in fifty ended in another state."}}, "run_times": {"relaxation_and_ground_state": ["The learned potential PET-MAD, first guess at the structure, which DFT may not use (9 atoms): 12 s on 4 vCPUs (Intel Xeon).", "r²SCAN+rVV10 single point, 2 runs (9 atoms): 13 s (5×5×5 k-mesh, light settings) and 14 s (3×3×3 k-mesh, spin-polarised) on 4 vCPUs (Intel Xeon).", "r²SCAN+rVV10 single point (9 atoms, 5×5×5 k-mesh, spin-polarised, light settings): 7 s on 16 vCPUs (Intel Xeon).", "r²SCAN+rVV10 relaxation, 3 runs (9 atoms): from 12 s (7×7×7 k-mesh, 4 steps) to 41 s (5×5×5 k-mesh, spin-polarised, 6 steps) on 16 vCPUs (Intel Xeon), summing to 85 s.", "r²SCAN+rVV10 single point with band energies (9 atoms, 150 k-points, bands at 106 k-points): 16 s on 16 vCPUs (Intel Xeon).", "r²SCAN+rVV10 single point with density of states (9 atoms, 4×4×4 k-mesh, 8×8×8 k-mesh for the density of states): 15 s on 16 vCPUs (Intel Xeon).", "r²SCAN+rVV10+SOC single point with density of states (9 atoms, 4×4×4 k-mesh, 8×8×8 k-mesh for the density of states): 19 s on 16 vCPUs (Intel Xeon).", "Together these used 40 vCPU-minutes."]}}